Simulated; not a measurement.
{"formula": "SrCrSi4O10", "space_group": "P4/ncc", "property": "pair of antisites", "of": {"defect": "Cr and Sr on each other's sites", "ends_as": "another defect, in which an exchanged atom lies far from the site that it was given", "charge": 0}, "method": {"name": "r²SCAN+U (U = 1 eV on Cr) supercell, relaxed in a fixed cell", "program": "dft", "known_error": "It wasn't checked against measurement; in our tests larger cells changed it by up to 0.52 eV, and may change it by more where the two atoms aren't neighbours or leave their sites."}, "notes": ["Two nearby atoms of unlike elements, from among Cr, Si and Sr, were exchanged in an antiferromagnetic supercell of 128 atoms that repeats every 10.6 Å, and all atoms were relaxed in the fixed cell.", "Only the neutral defect was calculated, though in a crystal with a gap a charged one may cost less.", "The remaining notes are on the crystal's structure and ground state.", "In our tests on oxides, the gap in r²SCAN with a U missed measured ones by 0.5 eV on average, and was about as often too wide as too narrow.", "r²SCAN+U can choose the wrong magnetic order, or give one to a crystal that really has none."], "caution": "Some of these results are doubtful; see the notes after them.", "values": {"energy_to_exchange_two_nearby_atoms_eV": 2.49}, "structure": {"origin_choice": 2, "cell": {"a": 7.469, "c": 15.612}, "sites": [["Sr", "4b", 0.75, 0.25, 0], ["Cr", "4c", 0.25, 0.25, 0.0859], ["Si", "16g", 0.0089, 0.0731, 0.3494], ["O", "8f", 0.5365, 0.4635, 0.25], ["O", "16g", 0.0018, 0.2114, 0.8685], ["O", "16g", 0.0105, 0.1318, 0.0858]], "relaxed_in": "r²SCAN+U (U = 1 eV on Cr)", "starting_structure": "a measured one from the Crystallography Open Database"}, "ground_state": {"method": "r²SCAN+U", "program": "dft", "energy_above_hull_meV_per_atom": 3, "magnetic_order": "antiferromagnetic", "kind_of_order_is_decided_in_this_method": false}, "notes_on_the_results": {"notes": ["The cheapest pair is Cr–Sr (3.97 Å), whose exchange takes 2.49 eV.", "The exchanged Sr ends 1.0 Å from the site that it was given, so the energy is that of what the swap turns into, and not of a plain pair of antisites. The distances that shorten by 0.4 Å or more, to under 3.6 Å, are 3 Cr–O from 2.52 to 2.08 Å, 1 O–Sr from 3.88 to 2.80 Å, 1 Cr–O from 2.80 to 2.27 Å, 2 Si–Sr from 4.32 to 3.43 Å, 1 Cr–Si from 3.32 to 2.85 Å, 2 O–Sr from 3.88 to 3.03 Å and 14 more, which may include new bonds. In all, 1 Cr, 1 Sr and 3 O move by 0.7 to 1.0 Å.", "The exchanged atoms' moments: Cr +3.2 μB, against +3.0 on its own site. Each is counted in a sphere whose size follows the atom's shortest bond, so part of a change can come from that. The crystal's gap in r²SCAN+U is 3.23 eV, and the swap leaves 1.0 empty states in it, about 2.3 eV above the valence band. Its filled levels lie up to about 0.1 eV above the valence band.", "With a U, electrons can settle in several states. Those beside the swap weren't fully searched, and no start moved an electron between atoms, so a lower state may have been missed.", "A learned potential (PET-OMat) gave DFT its first guess. It also pushed the atoms around this pair to look for other minima, and the lowest that it reached in that way led DFT to a higher form. Also relaxed: Cr–Sr (3.97 Å) from a pushed guess, 0.34 eV higher. Further pairs were relaxed only with that potential, which puts Cr–Si (3.25 Å) and Si–Sr (3.32 Å) higher, though it can misrank them.", "The remaining notes are on the crystal's structure and ground state.", "The lowest calculated mixture of competing phases rests on the fitted energy of Cr, with which that metal's compounds are usually off by 0.1 eV for each of its atoms, and seldom by over 0.3. Alloys and other metal-rich compounds of Cr are left out in r²SCAN+U, and one of them might lower the mixture.", "The magnetic order is undecided, since the lowest states are too close to rank with confidence.", "The gap depends on the order: in r²SCAN+U and on the same k-points, another state, with a net moment of 2.0 μB per formula unit, has a gap that is 0.13 eV narrower."]}, "run_times": {"this_property": ["The learned potential PET-OMat, relaxations of a supercell with an antisite pair (128 atoms, 3 defect positions): 6.8 min on 16 vCPUs (AMD EPYC).", "r²SCAN+U relaxation in a fixed cell, 3 runs (128 atoms, 4 k-points, spin-polarised, 7 steps): 2.5 to 4.0 min each on 16 vCPUs (Intel Xeon), summing to 10 min.", "r²SCAN+U single point, 5 runs (spin-polarised): from 9 s (64 atoms, 8 k-points) to 1.7 min (128 atoms, 4 k-points) on 16 vCPUs, summing to 4.2 min.", "Together these used 5.6 vCPU-hours.", "Its runs, timed or not, include those on the perfect crystal."]}}